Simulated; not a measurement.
{"step": "CCHCHCCHC* → CHCCHCHC* + C*", "face": "Ru(10-11)", "about": "Part of a network of reactions for the thermal atomic layer deposition of Ru on itself. The slab was cut from the crystal at rev-vdW-DF2's lattice (a = 2.711, c = 4.276 Å), and is 6.5 Å thick, with its lowest 50% of atoms held. In rev-vdW-DF2 its surface energy is 10% above that of the lowest face that was tried, (0001). In rev-vdW-DF2's tests of this slab with Cl, CO and an adatom, a finer k-mesh than the energies' moved an energy of adsorption by up to 0.02 eV (1.0%), a wider cell (where the site was the same) by 0.008 eV (0.4%), and more held layers by 0.09 eV (4.8%), where the percentages are of those energies' mean size.", "method": "Plane-wave PAW DFT in our DFT code. rev-vdW-DF2 made the structures and vibrations, from starts that learned potentials proposed, and r²SCAN+rVV10, optB88-vdW and RPBE are single points on those structures. optB88-vdW is close kin to rev-vdW-DF2, so their agreement shows little, and RPBE has no dispersion, so it binds large fragments too weakly. A star marks what is adsorbed. Each fragment is alone in its cell on a clean face, where a film that grows is crowded and rough. Energies are electronic, with no zero-point energy unless they say so. The slab is Ru56, with its lowest 28 atoms held, in a cell of 0.93 nm² by 22.5 Å, with a dipole correction. Its k-mesh is 2×2 shifted for structures and 3×3 for energies, which are extrapolated from a Gaussian smearing of 0.2 eV. Each energy had a search for lower electronic states. rev-vdW-DF2's also tested for a magnet, and the other methods have spin only where it found one. Wavenumbers are with the slab held still, so by the reduced mass the stretch of a bond to one of its atoms is too low, by up to about half where that atom is much the lighter. Reactants and products are each at their lowest found, and apart, from runs that aren't among those timed here. Atoms count as bonded within 1.22 times the sum of their covalent radii plus 0.1 Å, and hollows of different stacking aren't told apart.", "search": "The learned potential PET-MAD began 18 scans and 40 guesses with the bonds half made, and refined the lowest, which it also tried at 24 other places. Another learned potential climbed from 32 copies of the lowest tops. DFT tried 2 of the lowest paths, and a lower one may exist. Moves between sites and conformers are taken to be faster than the step. One calculator jumped between all these structures, which is the likely cause of any warning on its trajectory's energy.", "known_errors": ["Against 15 barriers of small molecules on Ru, Rh, Ir and NiAl, derived from measurements (three are those of functionals that match molecular beams, one of them RPBE), the mean absolute error was 0.41 eV (46% of the mean size) in rev-vdW-DF2, 0.50 (55%) in r²SCAN+rVV10, 0.35 (39%) in optB88-vdW and 0.16 (18%) in RPBE. On average rev-vdW-DF2 put the 7 from the gas 0.56 eV (77%) too low, the 5 splittings on the surface 0.29 eV (31%) too low and the 3 recombinations 0.28 eV (22%) too high. In rev-vdW-DF2, 29 differences between them of over 0.2 eV (0.87 on average) were 58% off, and 86% had the right sign. So rev-vdW-DF2 missed our pass mark (0.2 eV and 25%, with differences under 50% off and 85% right in sign). RPBE met it. Trends between faces are barely tested. No measured case had a halogen, a precursor or a large ligand, or was on Mo or a silicide.", "A random 162 steps were searched again on PET-MAD alone, about three times as hard and from another seed. In rev-vdW-DF2 its top was over 0.1 eV lower (about 14% of a typical barrier) in 24, and that much higher in 11. Only 10 of the lower ones were converged saddles that lead to the products, and those were at most 0.5 eV lower.", "As a test of the program alone, VASP made r²SCAN+rVV10 single points on the same structures for 1099 steps of smaller fragments without spin. Its barriers differed from our DFT code's by a mean 0.004 eV (0.6% of their mean size), and by at most 0.03."], "outcome": "The top is a saddle that was converged on DFT's forces, with a negative curvature along its mode. DFT relaxations from its two sides gave the structures before and after it. Those could stop at 0.05 eV/Å, so either may be a shelf and no true minimum.", "top_above_the_reactants_eV": {"rev-vdW-DF2": 1.31, "r²SCAN+rVV10": 1.35, "optB88-vdW": 1.32, "RPBE": 1.3, "range": "0.05 eV, 4% of their mean size (0.04 eV without RPBE)"}, "reaction_energy_eV": {"rev-vdW-DF2": -0.06, "r²SCAN+rVV10": -0.14, "optB88-vdW": 0.0, "RPBE": -0.02, "range": "0.14 eV, of values near zero (0.14 eV without RPBE)", "signs": "too near zero to tell"}, "rates": {"about": "By transition-state theory, at kT/h over the highest in free energy of the top and the two sides, with no tunnelling, diffusion or count of equivalent paths. Where two fragments meet, a constant is per site, and is to be multiplied by both coverages. The adsorbate's atoms vibrate harmonically on a rigid slab, with imaginary modes and those under 50 cm⁻¹ raised to that, which understates the entropy of what is loosely bound.", "°C": [200, 300, 400], "forward": {"rev-vdW-DF2_zero_point_change_to_the_top_eV": -0.07, "rev-vdW-DF2_prefactor_over_the_top_at_300_°C_per_s": "1.9e+13", "log10_rate_constant_per_s": {"rev-vdW-DF2": [-0.1, 2.3, 4.0], "r²SCAN+rVV10": [-0.5, 2.0, 3.7], "optB88-vdW": [-0.2, 2.2, 3.9], "RPBE": [0.0, 2.4, 4.1], "range": [0.5, 0.4, 0.4], "range_without_RPBE": [0.4, 0.3, 0.3]}}, "backward": {"rev-vdW-DF2_zero_point_change_to_the_top_eV": 0.0, "rev-vdW-DF2_prefactor_over_the_top_at_300_°C_per_s": "1.0e+13", "log10_rate_constant_per_s": {"rev-vdW-DF2": [-1.7, 0.9, 2.8], "r²SCAN+rVV10": [-2.9, -0.1, 1.9], "optB88-vdW": [-1.1, 1.4, 3.1], "RPBE": [-1.1, 1.4, 3.2], "range": [1.8, 1.5, 1.3], "range_without_RPBE": [1.8, 1.5, 1.2]}}}, "in_rev-vdW-DF2": {"apart": {"CCHCHCCHC*": "C to 4 Ru (×2); C to 1 Ru (×3); C to 2 Ru", "C*": "C to 5 Ru", "CHCCHCHC*": "C to 4 Ru; C to 1 Ru (×2); C to 2 Ru (×2)"}, "along_the_path": {"before": {"eV_against_the_top_on_the_structures_mesh": -0.76, "parting_C1–C2_Å": 1.45, "bonded": "C to 4 Ru (×2); C to 2 Ru (×2)"}, "top": {"eV_against_the_top_on_the_structures_mesh": 0.0, "parting_C1–C2_Å": 1.96, "bonded": "C to 5 Ru; C to 2 Ru (×2); C to 4 Ru"}, "after": {"eV_against_the_top_on_the_structures_mesh": -0.09, "parting_C1–C2_Å": 2.36, "bonded": "C to 5 Ru; C to 2 Ru (×2); C to 4 Ru"}}, "at_the_top": {"bonds_to_the_slab_Å": {"C1–Ru(s)": [2.01, 2.03, 2.03, 2.05, 2.34], "C2–Ru(s)": [2.08, 2.31], "C4–Ru(s)": [2.1, 2.2], "C9–Ru(s)": [2.08, 2.09, 2.21, 2.22]}, "own_bonds_Å": {"C2–H3": 1.09, "C2–C4": 1.4, "C4–C5": 1.44, "C5–H6": 1.09, "C5–C7": 1.37, "C7–H8": 1.09, "C7–C9": 1.45}, "bader_charge_e": -1.57, "bader_charges_e": {"C1": -0.69, "C2": -0.23, "H3": 0.08, "C4": -0.24, "C5": 0.0, "H6": 0.04, "C7": -0.02, "H8": 0.05, "C9": -0.56}, "work_function_eV": {"clean": 5.2, "with_it": 4.56}, "d_band_centre_of_the_bonded_atoms_when_clean_eV": -1.43, "largest_move_of_a_slab_atom_Å": 0.19, "wavenumbers_cm-1": "220i 117 229 240 291 330 383 402 451 470 507 581 591 721 732 796 892 986 1052 1084 1122 1290 1383 1456 3043 3050 3068", "structure_Å": "C1 0.00 0.00 0.36; C2 -1.38 -0.20 1.74; H3 -0.74 -0.22 2.63; C4 -2.62 0.43 1.63; C5 -3.42 1.01 2.68; H6 -3.05 1.05 3.71; C7 -4.64 1.49 2.31; H8 -5.33 1.95 3.02; C9 -4.97 1.40 0.90; Ru(s) -0.27 0.01 -1.96; Ru(s) 1.31 1.42 -0.26; Ru(s) 1.34 -1.37 -0.24; Ru(s) -1.39 -1.48 0.09; Ru(s) -1.37 1.48 0.16; Ru(s) -3.60 0.06 -0.19; Ru(s) -3.67 2.77 -0.26; Ru(s) -6.27 2.78 0.01; Ru(s) -6.23 -0.02 0.03"}}, "run_times": ["a search for a fragment's poses with the learned potential PET-MAD (65 atoms): 703 s on 16 vCPUs (Intel Xeon).", "a search for a step's saddles with the learned potential PET-MAD (65 atoms): 709 s on 16 vCPUs (AMD EPYC).", "rev-vdW-DF2 search for a saddle and its ends in our DFT code, with the learned potential PET-MAD choosing the steps, 2 runs (65 atoms): 222 to 759 s each on 16 vCPUs (AMD EPYC, Intel Xeon).", "rev-vdW-DF2 relaxation of a slab in our DFT code (56 atoms): 27 s on 16 vCPUs (AMD EPYC).", "rev-vdW-DF2 single point on a slab in our DFT code, with a search for lower electronic states, 3 runs (56 to 65 atoms): 19 to 218 s each on 16 vCPUs (AMD EPYC).", "r²SCAN+rVV10 single point on a slab in our DFT code, with a search for lower electronic states, 2 runs (56 to 65 atoms): 134 to 266 s each on 16 vCPUs (AMD EPYC, Intel Xeon).", "optB88-vdW single point on a slab in our DFT code, with a search for lower electronic states, 2 runs (56 to 65 atoms): 37 to 45 s each on 16 vCPUs (AMD EPYC).", "RPBE single point on a slab in our DFT code, with a search for lower electronic states, 2 runs (56 to 65 atoms): 40 to 65 s each on 16 vCPUs (Intel Xeon).", "searches for saddles and their ends with a learned potential, and not DFT (65 atoms): 16 s on one shared H100.", "rev-vdW-DF2 force constants of an adsorbate by finite differences in our DFT code, 2 runs (65 atoms): 764 to 1,108 s each on 16 vCPUs (Intel Xeon)."]}